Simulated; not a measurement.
{"formula": "InAlP2", "space_group": "P-4m2", "property": "a dopant's or impurity's charge states, levels and formation energy", "of": {"defect": "Te on P's site"}, "series": ["Guests on P's site in InAlP2 (P-4m2)", "Te on P's site in different crystals"], "results": {"r²SCAN": {"method": {"name": "r²SCAN supercell at one k-point, searched from several starting structures in PBEsol, corrected for its size, and set against HSE06's band edges, with the energies of the states that are stable or nearly so from a larger supercell of 96 atoms", "program": "VASP 6.6.1 for the supercells and the alignment of the band edges, and our DFT code for the host's permittivities, gap in HSE06 and competing phases, with our own scripts for the search, the relaxations and the size correction", "known_error": "As it's run here, 16 levels of single donors were 0.12 eV from measured ones on average, or 39% of their mean depth. It gave no value for 4 more, which may be the harder ones. The tests of the method as it's run here weren't blind: the calculation, and our rules for which values count, were refined after results on those cases had been seen, though nothing was fitted to them. With earlier builds and no larger supercell, a blind test missed our pass mark on 20 donors, whose depths were 0.15 eV from measured ones on average (75% of the mean depth). Formation energies were checked only for 8 interstitial 3d metals in Si, and were 0.43 eV (16%) from measured ones on average, and mostly too low.", "formation_energies": "They are VASP's, all raised by 0.01 eV, which is our DFT code's difference from it on single points at a charge of +1, each with its own elements. That is because VASP's PAW files here are lighter."}, "values": {"host_band_gap_in_HSE06_eV": 2.27, "stable_charges": [1, 0], "further_charges_may_be_stable": true, "transition_levels": [{"charges": "+1/0", "rests_on": "a hydrogen-like model with r²SCAN's band mass", "above_valence_band_eV": 2.22, "below_conduction_band_eV": 0.05, "kind": "shallow donor"}], "formation_energy_with_fermi_level_at_valence_band_top_eV": {"+1": -0.39, "0": 1.83}, "formation_energy_with_fermi_level_in_mid_gap_eV": 0.74, "growth_for_these_energies": {"favours_the_defect": "most", "chemical_potentials_from_elements_at_0_K_eV": {"Te": -0.38, "P": -0.18}, "in_equilibrium_with": ["the phases into which the crystal would decompose, in its place", "solid InP from the Materials Project", "solid InTe (structure by analogy)"]}}, "bader_charges": {"method": "Bader's partition of r²SCAN's density in our DFT code, on VASP's structures and spins, in units of e. They are usually much smaller than formal charges.", "by_the_cell's_charge": {"+1": {"guest": -1.06, "atom_that_it_replaces": -1.59, "nearest_neighbours": [{"element": "In", "count": 2, "mean_charge": 0.94, "in_the_perfect_crystal": 0.97}, {"element": "Al", "count": 2, "mean_charge": 2.18, "in_the_perfect_crystal": 2.2}]}}}, "second_code": {"method": "Our DFT code repeated the stable states in r²SCAN as single points on VASP's structures and spins, with its own PAW files and its own energies of the elements. It then searched each for a lower electronic state, with the spin free and the atoms held. The structures, the band edges, any change in a larger supercell and any hydrogen-like estimate are taken from the first calculation, so those aren't checked.", "formation_energy_from_the_elements_in_mid_gap": {"VASP_eV": 0.53, "dft_eV": 0.54, "difference_as_percent": 1.9}, "search_by_charge": {"+1": "It found no state more than 0.05 eV lower."}}}, "HSE06": {"method": {"name": "HSE06 supercell at one k-point, with the atoms relaxed from where r²SCAN left them after a search in PBEsol, and corrected for its size, with r²SCAN's changes of energy in a larger supercell of 96 atoms", "program": "Our DFT code, after the semilocal runs in VASP 6.6.1, with our own scripts for the search, the relaxations and the size correction", "known_error": "As it's run here, 19 levels of single donors were 0.10 eV from measured ones on average, or 32% of their mean depth. It gave no value for 1 more, which may be the harder ones. The tests of the method as it's run here weren't blind: the calculation, and our rules for which values count, were refined after results on those cases had been seen, though nothing was fitted to them. With an earlier build of VASP, no larger supercell and the atoms held, a blind test missed our pass mark on 20 donors, whose depths were 0.13 eV from measured ones on average (59% of the mean depth)."}, "values": {"host_band_gap_eV": 2.27, "stable_charges": [1, 0], "further_charges_may_be_stable": true, "transition_levels": [{"charges": "+1/0", "rests_on": "a hydrogen-like model with r²SCAN's band mass", "above_valence_band_eV": 2.22, "below_conduction_band_eV": 0.05, "kind": "shallow donor"}]}}, "DD-RSH-CAM": {"method": {"name": "DD-RSH-CAM supercell at one k-point, with the atoms relaxed from where r²SCAN left them after a search in PBEsol, and corrected for its size, with r²SCAN's changes of energy in a larger supercell of 96 atoms", "program": "Our DFT code, after the semilocal runs in VASP 6.6.1, with our own scripts for the search, the relaxations and the size correction", "known_error": "As it's run here, 20 levels of single donors were 0.15 eV from measured ones on average, or 50% of their mean depth, and mostly too deep. The tests of the method as it's run here weren't blind: the calculation, and our rules for which values count, were refined after results on those cases had been seen, though nothing was fitted to them. With an earlier build of VASP, no larger supercell and the atoms held, a blind test missed our pass mark on 17 donors, whose depths were 0.19 eV from measured ones on average (79% of the mean depth)."}, "values": {"host_band_gap_eV": 2.38, "stable_charges": [1, 0], "further_charges_may_be_stable": true, "transition_levels": [{"charges": "+1/0", "rests_on": "a hydrogen-like model with r²SCAN's band mass", "above_valence_band_eV": 2.33, "below_conduction_band_eV": 0.05, "kind": "shallow donor"}]}}}, "agreement": "The functionals r²SCAN, HSE06 and DD-RSH-CAM agree that this defect can turn positive (a donor level), and that it is stable at a charge of +1 and 0. A level counts here however deep it is, and needn't dope the crystal. Further charges may be stable in each. The one level that can be compared is (+1/0): r²SCAN, HSE06 and DD-RSH-CAM make it shallow by the same hydrogen-like model, and differ by under 1% of the gap. These results aren't independent: the hybrids start from r²SCAN's structures and spins, or from each other's, and try no other charge, and r²SCAN takes HSE06's band edges.", "formation_energy_from_the_elements_in_mid_gap": {"about": "The guest comes from its element at 0 K, and any atom that it replaces returns to its own, so no compound limits their chemical potentials. The Fermi level is in the middle of HSE06's gap, and each method has its own lowest charge there. The elements have r²SCAN's structures and magnetic orders in each method, but for weak moments and moves worth under 0.05 eV, and any change that r²SCAN found in a larger supercell is added in each. Unless it's noted otherwise, the r²SCAN and rev-vdW-DF2 values are VASP's, shifted by our DFT code's difference from it on single points in r²SCAN. The HSE06 value comes from the same code and supercells as its levels, with no dispersion forces. The rev-vdW-DF2 value comes from single points in VASP on r²SCAN's structures and spins, at each charge within 0.5 eV of the lowest in r²SCAN. HSE06's and rev-vdW-DF2's formation energies haven't been checked against measurements.", "r²SCAN": {"program": "VASP, shifted towards our DFT code", "charge": 1, "energy_eV": 0.54}, "HSE06": {"program": "our DFT code", "charge": 1, "energy_eV": 0.47, "by_charge_with_fermi_level_at_valence_band_top_eV": {"+1": -0.67}}, "rev-vdW-DF2": {"program": "VASP, shifted towards our DFT code", "charge": 1, "energy_eV": 0.67}, "agreement": {"on_the_sign": "they agree", "spread_eV": 0.2, "spread_as_percent_of_the_mean_size": 36}}, "explaining_quantities": {"about": "These are for the first supercell, and the charges that came out stable, except those whose energy is only an estimate. Each functional relaxes from the last one's structure, and stops once it's predicted to gain under 8 meV more (16 in r²SCAN, after its first step), so distances may be a few hundredths of an Å off its own minimum, or still the last one's. One k-point can split bonds that should be equal, by as much as 6% for a soft centre in a narrow gap, and so a splitting of that size doesn't show a real distortion. A guest's move off its site may be false too. Orbitals are Kohn–Sham ones at the supercell's one k-point, which misses the band edges, and count from that functional's own valence-band top with no correction for the cell's charge, so they aren't transition levels. The nearest atoms needn't all be bonded.", "host_band_edges_on_r²SCAN's_structure_with_the_mean_potentials_aligned": {"r²SCAN": {"valence_band_top_eV": 0.0, "conduction_band_bottom_eV": 1.92}, "HSE06": {"valence_band_top_eV": -0.27, "conduction_band_bottom_eV": 2.0}}, "host_static_permittivity_in_r²SCAN_principal_values": [10.9, 10.9, 11.0], "r²SCAN": {"moments_and_shares": "within VASP's atomic spheres", "nearest_atoms_of_the_replaced_atom_Å": {"Al": [2.39, 2.39], "In": [2.54, 2.54]}, "by_charge": {"+1": {"no_atom_moved_in_this_functional": true, "nearest_atoms_Å": {"Al": [2.67, 2.68], "In": [2.81, 2.81]}, "guest_off_its_site_Å": 0.04, "largest_move_of_a_host_atom_Å": 0.29, "the_cell's_moment_μB": 0, "highest_filled_orbital": {"eV": -0.45, "percent_on_the_guest": 2}, "lowest_empty_orbital": {"eV": 2.07, "percent_on_the_guest": 2}}}}, "HSE06": {"moments_and_shares": "Hirshfeld's and Voronoi's, in our DFT code", "nearest_atoms_of_the_replaced_atom_Å": {"Al": [2.39, 2.39], "In": [2.54, 2.54]}, "by_charge": {"+1": {"nearest_atoms_Å": {"Al": [2.67, 2.67], "In": [2.81, 2.81]}, "guest_off_its_site_Å": 0.03, "largest_move_of_a_host_atom_Å": 0.29, "the_cell's_moment_μB": 0, "highest_filled_orbital": {"eV": -0.49, "percent_on_the_guest": 2}, "lowest_empty_orbital": {"eV": 2.45, "percent_on_the_guest": 2}}}}, "DD-RSH-CAM": {"moments_and_shares": "Hirshfeld's and Voronoi's, in our DFT code", "nearest_atoms_of_the_replaced_atom_Å": {"Al": [2.39, 2.39], "In": [2.54, 2.54]}, "by_charge": {"+1": {"no_atom_moved_in_this_functional": true, "nearest_atoms_Å": {"Al": [2.67, 2.68], "In": [2.81, 2.81]}, "guest_off_its_site_Å": 0.04, "largest_move_of_a_host_atom_Å": 0.29, "the_cell's_moment_μB": 0, "highest_filled_orbital": {"eV": -0.48, "percent_on_the_guest": 2}, "lowest_empty_orbital": {"eV": 2.57, "percent_on_the_guest": 2}}}}}, "structure": {"host": {"relaxed_in": "r²SCAN", "relaxed_by": "our DFT code", "cell": {"a": 4.016, "c": 5.694}, "sites": [["In", "1a", 0, 0, 0], ["Al", "1c", 0.5, 0.5, 0.5], ["P", "2g", 0, 0.5, 0.2724]], "starting_structure": "a calculated one, made by putting other elements into a structure from the Materials Project or the Crystallography Open Database and relaxing it with the learned potential PET-OMat"}, "defect_in_r²SCAN": {"supercell_vectors_Å": [[-4.016, -8.033, -5.694], [4.016, -8.033, 5.694], [-8.033, 4.016, 5.694]], "the_16_nearest_atoms_from_the_guest_by_charge_Å": {"+1": [["Al", -2.23, 0.0, 1.47], ["Al", 2.23, 0.01, 1.48], ["In", -0.01, -2.23, -1.71], ["In", -0.01, 2.23, -1.71], ["P", -2.02, 2.03, 2.66], ["P", -2.02, -2.03, 2.66], ["P", 2.03, -2.03, 2.67], ["P", 2.03, 2.04, 2.66], ["P", -0.02, 4.02, 0.04], ["P", 0.0, -4.02, 0.05], ["P", -4.07, -0.01, 0.0], ["P", 4.08, 0.02, 0.03], ["P", 2.06, -2.02, -3.1], ["P", 2.06, 2.02, -3.11], ["P", -2.07, 2.02, -3.11], ["P", -2.07, -2.03, -3.11]]}}}, "notes": {"on all the methods": ["Charges from +1 to −1 were calculated, in a supercell of 48 atoms whose images lie 10.6 Å apart. There, at one mean-value k-point, away from Γ, VASP relaxed 13 defect structures with PBEsol, and then, with r²SCAN, the best at each charge that the defect held. A relaxation stops, often at its first step in the second functional, once it is predicted to gain under 4 meV more in the first or 8 meV in the second (16 after its first step), and that gain is counted. One that runs out of steps may have up to 50 meV left. The size correction (after Kumagai and Oba) uses a static permittivity of 10.9 to 11.0 by axis. Of the structures in PBEsol, 4 began from random distortions, at a charge of +1. Where PBEsol left other forms near the best there, the lowest few were relaxed in r²SCAN too. That stage found no clearly lower state that is counted.", "At a charge of −1 the extra electrons spread widely from each of the search's usual starting structures that settled in PBEsol, whose conduction band lies too low. So three distorted starting structures were relaxed again at a k-point where that band lies 0.38 eV higher. The lowest structure that kept those electrons localised gave no such state back at the usual k-point, with its atoms held. A DX centre isn't ruled out.", "Only the nearest neighbours are listed, so longer bonds may be left out.", "Every value leaves out spin–orbit coupling, which in r²SCAN narrows the host's gap by 0.05 eV (3%).", "The host was relaxed with its symmetry kept. On a coarser k-mesh that both codes took, VASP's gap with the supercell's PAW files differs from our DFT code's in HSE06 by +0.003 eV (+0.1%), and in DD-RSH-CAM by +0.011 eV (+0.5%).", "DD-RSH-CAM's share of exact exchange comes from the electronic permittivity in r²SCAN, and wasn't made self-consistent. Fitted to the screening in the random-phase approximation on r²SCAN's bands, its inverse range is 1.22 Å⁻¹.", "The search can still miss a lower structure. In 91 settled defects of a random sample, twelve further random starting structures at each charge that they held lowered the least energy at some Fermi level by over 0.1 eV in 11, in r²SCAN's first supercell. The median of those falls was 0.4 eV (17% of the gap), and the largest 1.9 eV. Counting unstable charges too, 27 of 424 states fell by over 0.1 eV. This record's values include no such further random structures.", "To scale any error here, 0.1 eV is 4.4% of this crystal's gap in HSE06. The tests and other runs of ours that the methods' notes cite mostly used earlier builds of the programs."], "on r²SCAN": ["Aligned by the mean electrostatic potential, HSE06's valence-band top lies 0.27 eV below r²SCAN's, and its conduction-band bottom 0.08 eV above r²SCAN's, whose gap is 1.92 eV with the supercell's settings. Unless it is said below, a deep level stays put while those edges move, so its depth changes by that edge's shift.", "With r²SCAN, VASP also relaxed the states that are stable or nearly so in a larger supercell, of 96 atoms whose images lie 13.9 Å apart, and corrected them likewise. That changed their energies by −0.02 eV at +1. The results include those changes, while the structures are the first cell's. Any other charge takes the change of the nearest one that was repeated. Counting from the valence-band top, the first cell alone gave (+1/0) shallow, about 0.047 eV from the conduction-band bottom by a hydrogen-like model.", "The level (+1/0) is shallow: no deeper state of its electron was found by a search that began in PBEsol, and a hydrogen-like model with a calculated band mass of 0.42 free-electron masses binds it by roughly 0.047 eV.", "At a charge of +1, it has 2 Al at 2.68 Å and 2 In at 2.81 Å, where P had 2 Al at 2.39 Å and 2 In at 2.54 Å.", "These energies put the crystal 14 meV per atom above its competing phases of other formulas, which is within the functional's error, so it is taken as level with them, which narrows the chemical potentials' range or fixes them.", "With the Fermi level less than 0.39 eV above the valence-band top its energy is below zero, so it would form until it had pushed the Fermi level back.", "The supercell's shape and volume were held, and the strain around this Te reaches its images, so the formation energies may be too high or too low.", "The chemical potentials rest on energies at 0 K in r²SCAN, by our DFT code, of the elements, the host and any competing phases, each relaxed within its symmetry and searched for lower magnetic states in small cells. Those phases were picked from lists of known and predicted crystals by earlier calculations and learned potentials' estimates, so one may have been missed. Unmeasured cells that seem to be only the host with a little of the guest weren't counted.", "The formation energy depends only on the difference between the two chemical potentials, and other pairs may give the same."], "on HSE06": ["Our DFT code then relaxed the perfect cell and two of the defect's structures in HSE06, on the same lattice. The perfect cell's atoms hardly moved. The valence-band top and the gap of 2.27 eV are HSE06's by our DFT code for the crystal's own cell, whose atoms were relaxed likewise, but on a k-mesh and with its symmetry kept. That hardly changed the gap.", "At each structure's end our DFT code searched for a lower electronic state, with the net spin free. The atoms were held in that search, so it can miss a state that is lower only once they have moved. For the states that count it found none more than 0.03 eV lower.", "With r²SCAN, VASP also relaxed the states that are stable or nearly so in a larger supercell, of 96 atoms whose images lie 13.9 Å apart, and corrected them likewise. That changed their energies by −0.02 eV at +1. HSE06 wasn't run in that cell, and its energies at those charges are given the same changes. Any other charge takes the change of the nearest one that was repeated.", "As the Fermi level rises through the gap, the defect's charge goes from +1 to 0. (+1/0) is shallow: no deeper state of its electron was found, and a hydrogen-like model with a calculated band mass of 0.42 free-electron masses binds it by roughly 0.047 eV. No negative state was found to be stable in the gap.", "Counting from the valence-band top, the study from r²SCAN's energies, in the same gap, has (+1/0) shallow, about 0.047 eV from the conduction-band bottom by a hydrogen-like model.", "At a charge of +1, it has 2 Al at 2.67 Å and 2 In at 2.81 Å, where P had 2 Al at 2.39 Å and 2 In at 2.54 Å.", "In HSE06 some of the charge is in a band at a charge of 0, so that state is left out.", "The defect's own relaxation in HSE06 gained 0.00 eV at +1.", "These further numbers aren't settled. A state at a charge of 0 isn't counted, since some of the charge is in a band. If it is counted, then by HSE06's own states, at +1 and 0, (+1/0) lies 0.07 eV below the conduction-band bottom. The energy of so spread an electron depends on the cell. At its one k-point, the perfect crystal's lowest empty level lies 0.27 eV above the conduction-band bottom, and the electron gains up to 0.12 eV by exchange with itself.", "A shallow level's depth isn't the hybrid's own, since the model takes the mass and permittivity that the study in r²SCAN used."], "on DD-RSH-CAM": ["Our DFT code then relaxed the perfect cell and two of the defect's structures in DD-RSH-CAM, on the same lattice. The perfect cell's atoms moved by up to 0.01 Å, which gained 0.00 eV, and the defect's structures were given the same moves beforehand. The valence-band top and the gap of 2.38 eV are DD-RSH-CAM's by our DFT code for the crystal's own cell, whose atoms were relaxed likewise, but on a k-mesh and with its symmetry kept. That hardly changed the gap. DD-RSH-CAM's share of exact exchange falls from 100% at short range to 12% at long range, which is the inverse of the crystal's electronic permittivity, and is half way between at 0.4 Å.", "At each structure's end our DFT code searched for a lower electronic state, with the net spin free. The atoms were held in that search, so it can miss a state that is lower only once they have moved. For the states that count it found none more than 0.03 eV lower.", "With r²SCAN, VASP also relaxed the states that are stable or nearly so in a larger supercell, of 96 atoms whose images lie 13.9 Å apart, and corrected them likewise. That changed their energies by −0.02 eV at +1. DD-RSH-CAM wasn't run in that cell, and its energies at those charges are given the same changes. Any other charge takes the change of the nearest one that was repeated.", "As the Fermi level rises through the gap, the defect's charge goes from +1 to 0. (+1/0) is shallow: no deeper state of its electron was found, and a hydrogen-like model with a calculated band mass of 0.42 free-electron masses binds it by roughly 0.047 eV. No negative state was found to be stable in the gap.", "Counting from the valence-band top, the study from r²SCAN's energies, in HSE06's gap of 2.3 eV, has (+1/0) shallow, about 0.047 eV from the conduction-band bottom by a hydrogen-like model.", "At a charge of +1, it has 2 Al at 2.68 Å and 2 In at 2.81 Å, where P had 2 Al at 2.39 Å and 2 In at 2.54 Å.", "In DD-RSH-CAM some of the charge is in a band at a charge of 0, so that state is left out.", "The defect's own relaxation in DD-RSH-CAM gained 0.00 eV at +1.", "These further numbers aren't settled. A state at a charge of 0 isn't counted, since some of the charge is in a band. If it is counted, then by DD-RSH-CAM's own states, at +1 and 0, (+1/0) lies 0.15 eV below the conduction-band bottom. The energy of so spread an electron depends on the cell. At its one k-point, the perfect crystal's lowest empty level lies 0.29 eV above the conduction-band bottom, and the electron gains up to 0.21 eV by exchange with itself.", "A shallow level's depth isn't the hybrid's own, since the model takes the mass and permittivity that the study in r²SCAN used."]}, "run_times": ["HSE06 single point, with a search for lower states, in our DFT code (48 atoms): 66 s on 8 vCPUs (AMD EPYC).", "HSE06 relaxation, with a search for lower states, in our DFT code, 3 runs (48 atoms): 31 to 302 s each on 8 vCPUs (AMD EPYC, Intel Xeon).", "HSE06 band edges of the host in our DFT code (4 atoms): 3 s on 16 vCPUs (AMD EPYC).", "HSE06 relaxation of the host's own cell in our DFT code (4 atoms): 10 s on 8 vCPUs (Intel Xeon).", "HSE06 band edges of the host in our DFT code (4 atoms): 5 s on 8 vCPUs (AMD EPYC).", "DD-RSH-CAM single point, with a search for lower states, in our DFT code (48 atoms): 85 s on 8 vCPUs (AMD EPYC).", "DD-RSH-CAM relaxation, with a search for lower states, in our DFT code, 3 runs (48 atoms): 56 to 140 s each on 8 vCPUs (AMD EPYC).", "DD-RSH-CAM band edges of the host in our DFT code (4 atoms): 5 s on 16 vCPUs (AMD EPYC).", "DD-RSH-CAM relaxation of the host's own cell in our DFT code (4 atoms): 28 s on 8 vCPUs (Intel Xeon).", "DD-RSH-CAM band edges of the host in our DFT code (4 atoms): 12 s on 8 vCPUs (Intel Xeon).", "HSE06 single point of a reference in our DFT code, 2 runs (3 to 4 atoms): 9 to 22 s each on 8 vCPUs (AMD EPYC).", "r²SCAN single point, with a search for lower states, in our DFT code, 2 runs (48 atoms): 27 to 45 s each on 8 vCPUs (AMD EPYC, Intel Xeon).", "r²SCAN single point of a reference in our DFT code, 2 runs (3 to 4 atoms): 3 to 5 s each on 8 vCPUs (AMD EPYC)."]}